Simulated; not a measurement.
{"formula": "NbSbO4", "space_group": "Pna2_1", "property": "point defect", "of": {"defect": "interstitial Nb"}, "method": {"name": "HSE06 supercell at one k-point, with the atoms held where r²SCAN left them after a search in PBEsol, and corrected for its size", "program": "VASP 6.6.1, with our DFT code for the band gap and the permittivities, and pydefect 0.10.1 for the correction"}, "notes": ["Charges from +5 to −3 were calculated, in a supercell of 96 atoms whose images lie 11.1 Å apart. There, at one mean-value k-point, away from Γ, VASP relaxed 26 defect structures with PBEsol, and then, with r²SCAN, the best at each charge that the defect held. A relaxation stops, often at its first step in the second functional, once it is predicted to gain under 4 meV more in the first or 8 meV in the second, and that gain is counted. One that runs out of steps may have up to 50 meV left. The size correction (after Kumagai and Oba) uses a static permittivity of 28 to 127 by axis.", "Each charge's spin was chosen at a k-point that splits degenerate levels, and in PBEsol unless another came close there, so a higher one may be the true one. Only its likeliest places were calculated, so a lower one may have been missed. Only the nearest neighbours are listed, so longer bonds may be left out.", "In such a compound of Nb, HSE06's gap may be too wide as well as too narrow, and the levels' depths err with it.", "The remaining notes are on the crystal's structure and ground state.", "The gap in r²SCAN is typically 20 to 30% too narrow, by our tests."], "caution": "Some of these results are doubtful; see the notes after them.", "structure": {"cell": {"a": 5.567, "b": 4.93, "c": 11.915}, "sites": [["Nb", "4a", 0.1066, 0.014, 0], ["Sb", "4a", 0.0405, 0.4521, 0.253], ["O", "4a", 0.0768, 0.7025, 0.4361], ["O", "4a", 0.138, 0.2188, 0.5373], ["O", "4a", 0.1474, 0.8343, 0.8359], ["O", "4a", 0.1729, 0.1667, 0.1462]], "relaxed_in": "r²SCAN", "starting_structure": "a measured one from the Crystallography Open Database"}, "values": {"host_band_gap_eV": 3.73, "stable_charges": [5, 4, 0, -1], "further_charges_may_be_stable": true, "transition_levels": [{"charges": "+5/+4", "above_valence_band_eV": 2.6, "below_conduction_band_eV": 1.12}, {"charges": "+4/0", "above_valence_band_eV": 2.68, "below_conduction_band_eV": 1.05}, {"charges": "0/-1", "above_valence_band_eV": 3.1, "below_conduction_band_eV": 0.62}]}, "ground_state": {"method": "r²SCAN", "program": "our DFT code", "energy_above_hull_meV_per_atom": 0, "magnetic_order": "none"}, "notes_on_the_results": {"notes": ["VASP then ran HSE06 on seven of the defect's structures and on the perfect cell, with the atoms held. Those are the states that were stable in r²SCAN or might become so, with any other spin that lay lowest in PBEsol but that neither of the two could hold, and the hybrid hasn't tested any other charge. The valence-band top is the perfect cell's highest level, moved by r²SCAN's step from its k-point to the true top, and the gap of 3.7 eV is HSE06's by our DFT code. These values leave out spin–orbit coupling, which narrows the ground state's gap by 0.02 eV.", "As the Fermi level rises through the gap, the defect's charge goes from +5 to +4, then 0, then −1. (+5/+4) lies 2.60 eV above the valence-band top and 1.12 eV below the conduction-band bottom. (+4/0) lies 2.68 eV above the valence-band top and 1.05 eV below the conduction-band bottom. It takes more than one electron at once (negative U), and there the charge +3 lies 0.04 eV higher, +2 lies 0.08 eV higher and +1 lies 0.28 eV higher. (0/−1) lies 3.10 eV above the valence-band top and 0.62 eV below the conduction-band bottom.", "Counting from the valence-band top, the study from r²SCAN's energies, in the same gap, has (+5/0) at 2.61 eV; (0/−1) at 2.97 eV.", "At a charge of +4, with one unpaired electron and 70% of the atoms' spin on one Nb, it has 5 O at 1.91 to 2.07 Å, and one Sb atom has moved 1.1 Å away from it. At a charge of +5, it has 5 O at 1.90 to 2.04 Å, and one Sb atom has moved 1.1 Å away from it. At a charge of 0, with one unpaired electron and 72% of the atoms' spin on one Nb, it has 4 O at 1.95 to 2.15 Å, and one Sb atom has moved 1.0 Å away from it. At a charge of −1, it has 4 O at 2.01 to 2.21 Å, and one Sb atom has moved 0.9 Å away from it.", "Where Nb has a partly filled d or f shell, its levels are less sure, since its structures and spins come from semilocal functionals, and a hybrid too can misplace such a shell. At a charge of +5 the correction for the cell's size is 0.9 eV. It takes the charge as a point, and hasn't been tested here at so high a charge, so what rests on that state is less sure than usual."], "on_the_method": {"known_error": "This sort of defect wasn't checked systematically, but donors' levels deeper than 0.1 eV were 0.3 eV from measured ones on average, and anion vacancies' 0.5 eV."}}, "run_times": {"this_property": ["Our DFT code, r²SCAN single point (24 atoms, 24 k-points): 15 s on 4 vCPUs (AMD EPYC).", "Our DFT code, HSE06 single point (24 atoms, 24 k-points): 84 s on 16 vCPUs (AMD EPYC).", "Our DFT code, HSE06 single point with band energies (24 atoms, 24 k-points, bands at 1 k-point): 95 s on 16 vCPUs (AMD EPYC).", "Our DFT code, r²SCAN single point with band energies (24 atoms, 64 k-points, bands at 4 k-points): 27 s on 4 vCPUs (AMD EPYC).", "Our DFT code, r²SCAN DFPT Γ-point phonons, permittivity and Born charges with their ground state (24 atoms, 24 k-points, further k-points of its own for the field's response): 3.2 min on 16 vCPUs (Intel Xeon).", "Our DFT code, r²SCAN DFPT Γ-point phonons with their ground state (24 atoms, 120 k-points): 7.3 min on 16 vCPUs (Intel Xeon).", "pydefect, finite-size charge corrections, 37 runs: 2 to 4 s each on 4 vCPUs (AMD EPYC), summing to 1.8 min.", "Its runs, timed or not, include those on the perfect crystal, and the semilocal search for the defect's structures."]}}